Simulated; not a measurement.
{"formula": "Bi2NiTcO6", "space_group": "P2_1/c", "property": "Bader charges", "method": {"name": "r²SCAN+U (U = 2.4 eV on Ni), with Bader's analysis of the density", "program": "our DFT code", "known_error": "In our tests on over 100 crystals, our DFT code's and VASP's mean charges of an element differed by 0.01 e in the median, and by about 0.3 e at most, in perchlorates, where our DFT code's match a calculation with all the electrons."}, "notes": ["A Bader charge is not an oxidation state: in a salt it's usually smaller, and in an alloy it also counts how the atoms share the space.", "Our own script averages the atoms' charges, and gives any maximum of the density on a bond between two like atoms of a non-metal or metalloid to those atoms.", "The values leave out spin–orbit coupling.", "The remaining notes are on the crystal's structure and ground state.", "With spin–orbit coupling a gap in r²SCAN+U is usually too narrow, so it needn't be nearer the real one than the gap without.", "r²SCAN+U can choose the wrong magnetic order, or give one to a crystal that really has none."], "caution": "The crystal's structure or ground state is in some doubt; see the notes after the results.", "structure": {"cell": {"a": 5.445, "b": 5.76, "c": 9.547, "beta": 124.96}, "sites": [["Bi", "4e", 0.2579, 0.0528, 0.7481], ["Ni", "2a", 0, 0, 0], ["Tc", "2d", 0.5, 0, 0.5], ["O", "4e", 0.1464, 0.0331, 0.2532], ["O", "4e", 0.2337, 0.6857, 0.0444], ["O", "4e", 0.3693, 0.201, 0.0508]], "relaxed_in": "r²SCAN+U (U = 2.4 eV on Ni)", "starting_structure": "a calculated one from the Alexandria database"}, "values": {"mean_charges_e": {"Bi": 1.98, "Ni": 1.34, "Tc": 2.05, "O": -1.22}, "mean_basin_volumes_Å3": {"Bi": 16.4, "Ni": 8.9, "Tc": 10.4, "O": 11.8}}, "ground_state": {"method": "r²SCAN+U", "program": "our DFT code", "energy_above_hull_meV_per_atom": 32, "magnetic_order": "ferrimagnetic", "kind_of_order_is_decided_in_this_method": false}, "notes_on_the_results": {"notes": ["The remaining notes are on the crystal's structure and ground state.", "The magnetic order is undecided, since the lowest states are too close to rank with confidence.", "The gap depends on the order: in r²SCAN+U and on the same k-points, another state, with opposed spins and no net moment, has a gap that is 0.39 eV wider.", "The crystal has moments on Tc, which has no U, and in our tests on such compounds the gap in r²SCAN+U was typically a third of HSE06's."]}, "run_times": {"this_property": ["Our DFT code, r²SCAN+U single point with Bader charges (20 atoms, 192 k-points, spin-polarised): 88 s on 16 vCPUs (Intel Xeon)."]}}